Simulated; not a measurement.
{"formula": "HfZr2Co4As4", "space_group": "Pm", "property": "orbital make-up of the electronic states", "method": {"name": "r²SCAN, with Löwdin's projections of the states", "program": "our DFT code", "known_error": "In our tests on 61 crystals, our DFT code and VASP agreed within 0.05 eV on a centre and 1 point on a share nine times in ten, but another choice of orbitals often changes a share by 10 to 60% of itself, and typically moves a centre by 0.1 eV, or by 0.3 for an early metal's d and 0.7 for a metal's p."}, "notes": ["Our DFT code projects the states on free atoms' orbitals, made orthogonal by Löwdin's method, and our own script averages over energy, so counts and shares are approximate.", "A shell's centre is the mean energy of the middle 80% of its filled states, over all its element's atoms, and its marks are the means around their 10% and 90% points. Its count includes its share of the bonds, so a formally empty shell has one too.", "Energies are from the Fermi level, and states are counted down to −12 eV, or −17 for Hf 5d, Zr 4d, As 4s and As 4p. A shell may have gaps between its marks, so its centre is a mean and needn't be a level. Weight in a distant band can pull a mark far out, and the centre too.", "Densities of states are of both spins, and are converged to about 5%, except beside narrow peaks and in dips. Those at the Fermi level are averaged over about 0.1 eV, so beside a steep edge they take in its tail.", "The rest of the states lies in shells that aren't named, such as most elements' outer s, or in no orbital, as between the atoms. Most metals' empty p shells aren't projected on, so their neighbours' counts and shares take in part of that weight.", "These states are calculated without spin–orbit coupling, which would split Hf 5d.", "The remaining notes are on the crystal's structure and ground state.", "r²SCAN puts the magnetic metals Cr, Fe and Co too low in energy beside many of their compounds, so one that has been made can seem unstable, most of all where that element is among its competing phases.", "r²SCAN can give a metal moments that are too large, or that the real one lacks, and can choose the wrong order."], "caution": "The crystal's structure or ground state is in some doubt; see the notes after the results.", "values": {"filled_shells": {"Hf 5d": {"electrons_per_atom": 3.2, "centre_eV": -3.19, "lower_mark_eV": null, "upper_mark_eV": -0.7}, "Zr 4d": {"electrons_per_atom": 3.2, "centre_eV": -2.96, "lower_mark_eV": -7.8, "upper_mark_eV": -0.7}, "Co 3d": {"electrons_per_atom": 7.9, "centre_eV": -2.19, "lower_mark_eV": -4.3, "upper_mark_eV": -0.8}, "As 4s": {"electrons_per_atom": 1.5, "centre_eV": -12.29, "lower_mark_eV": -13.2, "upper_mark_eV": -9.0}, "As 4p": {"electrons_per_atom": 3.8, "centre_eV": -4.51, "lower_mark_eV": -6.5, "upper_mark_eV": -1.8}}, "states_at_the_fermi_level_per_eV_per_atom": 0.37, "mean_states_per_eV_per_atom_in_ranges_from_the_fermi_level": {"−1.5 to 0 eV": 0.81, "−0.3 to 0 eV": 0.29, "0 to 0.3 eV": 0.63, "0 to 1.5 eV": 0.6}, "shares_at_the_fermi_level_percent": {"Co 3d": 61, "Zr 4d": 15, "Hf 5d": 11, "As 4p": 8, "As 4s": 1, "the rest": 5}, "states_at_the_fermi_level_per_eV_per_atom_of_its_element": {"Hf 5d": 0.44, "Zr 4d": 0.31, "Co 3d": 0.63, "As 4s": 0.008, "As 4p": 0.08}}, "structure": {"cell": {"a": 6.383, "b": 3.866, "c": 7.099, "beta": 92.22}, "sites": [["Hf", "1a", 0, 0, 0], ["Zr", "1a", 0.4911, 0, 0.8569], ["Zr", "1b", 0.5288, 0.5, 0.4737], ["Co", "1a", 0.3941, 0, 0.2251], ["Co", "1a", 0.8787, 0, 0.6258], ["Co", "1b", 0.1613, 0.5, 0.7186], ["Co", "1b", 0.6671, 0.5, 0.1121], ["As", "1a", 0.2289, 0, 0.5303], ["As", "1a", 0.7668, 0, 0.2998], ["As", "1b", 0.286, 0.5, 0.0699], ["As", "1b", 0.7873, 0.5, 0.7921]], "relaxed_in": "r²SCAN", "starting_structure": "a calculated one from the Open Quantum Materials Database"}, "ground_state": {"method": "r²SCAN", "program": "our DFT code", "energy_above_hull_meV_per_atom": 81, "magnetic_order": "antiferromagnetic", "kind_of_order_is_decided_in_this_method": false}, "notes_on_the_results": {"notes": ["Part of Hf 5d lies far down, among the s bands, which pull its lower mark down to −8.7 eV, so that isn't given as a value.", "Within 1.5 eV of the Fermi level the density of states, per eV and atom and averaged over about 0.1 eV, is highest (1.27) at −1.25 eV. Within 1.5 eV of the Fermi level it is lowest (0.26) at −0.10 eV.", "The remaining notes are on the crystal's structure and ground state.", "The magnetic order is undecided, since the lowest states are too close to rank with confidence."]}, "run_times": {"this_property": ["Our DFT code, r²SCAN single point with density of states (22 atoms, 162 k-points, 935-point k-mesh for the density of states, spin-polarised): 14 min on 16 vCPUs (Intel Xeon)."]}}